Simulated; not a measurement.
{"formula": "NbAu2", "space_group": "P6/mmm", "property": "relaxed structure and ground state", "method": {"name": "r²SCANh", "program": "dft", "in_general": "The crystal is relaxed with density functional theory in a plane-wave PAW code, using r²SCANh, a hybrid of r²SCAN with a tenth of exact exchange, with spin. DFT starts from a learned potential's guess (PET-MAD or PET-OMat) where that lies near the starting structure, and from the starting structure too where the guess goes far. A few collinear magnetic orders are tried wherever a moment survives, and the relaxation keeps the starting symmetry unless such an order lowers it. All this is at 0 K, for perfectly ordered crystals, without zero-point energy, spin–orbit coupling, a Hubbard U or long-range dispersion forces. Here r²SCAN relaxes each crystal first and searches its magnetic orders. r²SCANh then relaxes it again on a coarser k-mesh, and its energy is corrected to the usual mesh by the change that r²SCAN shows between the two. That leaves an error of about 2 meV per atom in an insulator, and up to 20 in a metal. Where both functionals give a crystal no moments and a gap of over 0.15 eV, and r²SCAN shows that the coarser mesh displaces its structure, that is corrected in the same way."}, "notes": ["r²SCANh began from r²SCAN's result, and ran on a coarser k-mesh. Its energy is corrected to the usual mesh by the change that r²SCAN shows between the two, which in a metal leaves it uncertain by 5 to 20 meV per atom."], "structure": {"cell": {"a": 4.656, "c": 2.726}, "sites": [["Nb", "1a", 0, 0, 0], ["Au", "2d", "1/3", "2/3", 0.5]], "relaxed_in": "r²SCANh", "starting_structure": "a measured one from the Crystallography Open Database", "before_relaxation": {"space_group": "P6/mmm", "cell": {"a": 4.61, "c": 2.72}, "sites": [["Nb", "1a", 0, 0, 0], ["Au", "2d", "1/3", "2/3", 0.5]]}}, "values": {"volume_Å3_per_atom": 17.06, "density_g_per_cm3": 15.79, "formation_energy_eV_per_atom": -0.165, "band_gap_eV": 0.0, "magnetic_order": "none"}, "measured": ["Measured at an unlisted temperature: a = 4.610 Å and c = 2.720 Å (Naturwissenschaften 47, 512, 1960; COD 1510446). The relaxed volume is 2.2% larger."], "notes_on_the_results": {"notes": ["Relaxed NbAu₂: space group P6/mmm, 3 atoms in the primitive cell, 17.06 Å³ per atom, 15.79 g/cm³", "Neighbours: Nb has 2 Nb at 2.73 Å (180° apart) and 12 Au at 3.01 Å. Au has 5 Au (3 at 2.69 and 2 at 2.73 Å) and 6 Nb at 3.01 Å.", "Formation energy: −0.165 eV per atom, from bcc Nb (space group Im-3m) and fcc Au (space group Fm-3m).", "Magnetism: no moments. No lower state with moments came from a search in r²SCAN, or from a start with high spins in r²SCANh.", "r²SCAN had relaxed the crystal to 17.20 Å³ per atom.", "Band gap (r²SCANh): none, so it is a metal."]}, "run_times": {"this_calculation": ["r²SCAN single point, 6 runs (3 atoms): from 3 s (539 k-points) to 14 s (832 k-points, spin-polarised, light settings) on 4 vCPUs, summing to 41 s.", "r²SCAN relaxation, 3 runs (3 atoms): from 9 s (896 k-points, spin-polarised, 5 steps) to 36 s (4,704 k-points, 4 steps) on 4 vCPUs, summing to 55 s.", "r²SCANh single point, 3 runs (3 atoms, 539 k-points): from 17 s to 60 s (spin-polarised) on 16 vCPUs (AMD EPYC), summing to 2.0 min.", "r²SCANh relaxation (3 atoms, 539 k-points, 5 steps): 1.8 min on 16 vCPUs (AMD EPYC).", "Together these used 66 vCPU-minutes."]}}